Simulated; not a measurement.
{"formula": "BaAgN", "space_group": "C2/m", "property": "relaxed structure and formation energy", "method": {"name": "r²SCAN+rVV10", "program": "dft"}, "notes": ["A learned potential took the relaxation's first steps, and DFT finished it. No distortion of lower symmetry was looked for, except any that an order of spins or orbitals brings, so the crystal may be unstable against one.", "The hull is built from a list of measured and predicted phases of these elements, in the same method. Most of those were relaxed by a learned potential and then loosely by DFT, which in a few left the potential's cell as it was.", "In our tests the cohesive energies of 22 transition metals missed by 0.4 eV per atom on average, and a compound carries its elements' errors in proportion.", "The states at the Fermi level are averaged over about 0.1 eV.", "The formation energy is relative to fcc Ag, bcc Ba and N₂ molecules.", "Our list of phases has no other structure of this formula, so none was compared."], "values": {"formation_energy_eV_per_atom": -0.44, "energy_above_hull_meV_per_atom": 69, "cohesive_energy_eV_per_atom": 3.84, "band_gap_eV": 0.0, "states_at_fermi_level_per_eV_per_atom": 0.47, "unenhanced_sommerfeld_coefficient_mJ_per_K2_per_mol_of_atoms": 1.11, "density_g_per_cm3": 6.16, "volume_Å3_per_atom": 23.29, "magnetic_order": "none", "dimensions_of_bonding": 3, "is_polar": false, "nearest_neighbours_Å": {"N–N": 1.25, "Ag–Ag": 2.65, "Ba–N": 2.67}, "neighbours": {"Ag": "3 Ag (2 at 2.65 and 1 at 2.66 Å) and 6 Ba at 3.49 to 3.70 Å", "Ba": "5 N (1 at 2.67, 2 at 2.92 and 2 at 3.04 Å), 6 Ag at 3.49 to 3.70 Å and 1 Ba at 3.71 Å", "N": "1 N at 1.25 Å and 5 Ba (1 at 2.67, 2 at 2.92 and 2 at 3.04 Å)"}, "lowest_mixture_of_other_formulas": [{"formula": "BaAg2", "space_group": "Imma", "share_of_atoms": 0.5, "formation_energy_eV_per_atom": -0.259, "structure_is_from": "the Materials Project"}, {"formula": "BaN2", "space_group": "C2/c", "share_of_atoms": 0.5, "formation_energy_eV_per_atom": -0.758, "structure_is_from": "the Materials Project"}], "energy_above_that_mixture_meV_per_atom": 69}, "structure": {"cell": {"a": 8.112, "b": 4.486, "c": 7.967, "beta": 105.46}, "sites": [["Ag", "4i", 0.1612, 0, -0.0097], ["Ba", "4i", 0.4128, 0, 0.6932], ["N", "4i", 0.0781, 0, 0.5387]], "relaxed_in": "r²SCAN+rVV10", "before_relaxation": {"source": "a calculated one from the Alexandria database", "space_group": "C2/m", "cell": {"a": 8.285, "b": 4.591, "c": 8.3, "beta": 106.37}, "sites": [["Ag", "4i", 0.1641, 0, 0.0012], ["Ba", "4i", 0.4094, 0, 0.6968], ["N", "4i", 0.0773, 0, 0.5325]]}}, "notes_on_the_results": {"notes": ["Through its 5 N, Ba shares a face with 1 Ba, edges with 6 Ba, and corners with 4 Ba (Ba–N–Ba 109°). That count leaves out Ag.", "Weak moments appear on a coarse mesh of k-points, but the finest leaves only a net 0.10 μB in its cell of 6 atoms, which counts as a trace."], "on_the_method": {"known_error": "On compounds with a large volume per atom in our tests, it missed measured formation enthalpies by 0.06 eV per atom and volumes by 1.7% on average. Its competing phases and elements may have used any of our builds. Put on one zero, their energies agreed within 0.13 meV per atom in nine of ten, but about one magnetic run in fifty ended in another state."}}, "run_times": {"relaxation_and_ground_state": ["The learned potential PET-MAD, first guess at the structure, which DFT may not use (6 atoms): 15 s on 4 vCPUs (AMD EPYC).", "r²SCAN+rVV10 single point, 2 runs (6 atoms): 8 s (75 k-points, spin-polarised) and 8 s (240 k-points, light settings) on 4 vCPUs (AMD EPYC).", "r²SCAN+rVV10 single point, 9 runs: from 7 s (6 atoms, 256 k-points, spin-polarised, light settings) to 20 s (6 atoms, 675 k-points, spin-polarised) on 16 vCPUs (AMD EPYC), summing to 1.8 min.", "r²SCAN+rVV10 relaxation, 4 runs (6 atoms): from 11 s (288 k-points, 5 steps) to 54 s (675 k-points, spin-polarised, 7 steps) on 16 vCPUs (AMD EPYC), summing to 2.2 min.", "r²SCAN+rVV10 single point with band energies (6 atoms, 300 k-points, bands at 458 k-points): 9 s on 16 vCPUs (AMD EPYC).", "Together these used 69 vCPU-minutes."]}}